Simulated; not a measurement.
{"formula": "TiNbPd14", "space_group": "P4/mmm", "property": "electric field gradients and quadrupole couplings", "method": {"name": "r²SCAN", "program": "our DFT code", "known_error": "In our tests on 74 crystals, 83 quadrupole couplings of various elements lay typically 10% from the measured ones, and within 25% four times in five, though small ones can be far off."}, "notes": ["The gradients are for atoms at rest. Vzz is the tensor's principal value of largest size. A coupling is the size of eQVzz/h, for the isotope's tabulated quadrupole moment Q (Stone, IAEA, INDC(NDS)-0833, 2021). A site's number counts its element's sites in the structure's order."], "caution": "Some of these results are doubtful; see the notes after them.", "values": {"sites": {"Ti": {"Vzz_1e21_V_per_m2": -1.43, "asymmetry": 0.0, "isotope": "49Ti", "quadrupole_coupling_size_MHz": 8.57, "highest_NQR_line_MHz": 1.84}, "Nb": {"Vzz_1e21_V_per_m2": -1.9, "asymmetry": 0.0, "Vzz_axis": "along c", "isotope": "93Nb", "quadrupole_coupling_size_MHz": 14.7, "highest_NQR_line_MHz": 2.46}, "Pd1": {"Vzz_1e21_V_per_m2": -4.01, "asymmetry": 0.0, "isotope": "105Pd", "quadrupole_coupling_size_MHz": 64.0, "highest_NQR_line_MHz": 19.2}, "Pd2": {"Vzz_1e21_V_per_m2": -2.97, "asymmetry": 0.0, "isotope": "105Pd", "quadrupole_coupling_size_MHz": 47.3, "highest_NQR_line_MHz": 14.2}, "Pd3": {"Vzz_1e21_V_per_m2": -1.01, "asymmetry": 0.26, "isotope": "105Pd", "quadrupole_coupling_size_MHz": 16.2, "highest_NQR_line_MHz": 4.79}, "Pd4": {"Vzz_1e21_V_per_m2": -9.29, "asymmetry": 0.35, "isotope": "105Pd", "quadrupole_coupling_size_MHz": 148, "highest_NQR_line_MHz": 43.5}, "Pd5": {"Vzz_1e21_V_per_m2": -4.91, "asymmetry": 0.37, "isotope": "105Pd", "quadrupole_coupling_size_MHz": 78.3, "highest_NQR_line_MHz": 22.9}}}, "structure": {"cell": {"a": 5.541, "c": 7.817}, "sites": [["Ti", "1a", 0, 0, 0], ["Nb", "1c", 0.5, 0.5, 0], ["Pd", "1b", 0, 0, 0.5], ["Pd", "1d", 0.5, 0.5, 0.5], ["Pd", "2e", 0, 0.5, 0.5], ["Pd", "2f", 0, 0.5, 0], ["Pd", "8r", 0.249, 0.249, 0.2423]], "relaxed_in": "r²SCAN", "starting_structure": "a calculated one from the Alexandria database"}, "ground_state": {"method": "r²SCAN", "program": "our DFT code", "energy_above_hull_meV_per_atom": 35, "magnetic_order": "none"}, "notes_on_the_results": {"notes": ["By Löwdin's projections, Nb's d orbitals hold 3.96 electrons, and dxy + dx²−y² − (dxz + dyz)/2 − dz² is −0.06, with z along the axis of Vzz. These counts move charge from anions to cations, so they compare only between sites with like neighbours, and to about 0.03 electron. A positive imbalance makes Vzz more positive, but uneven p orbitals, which aren't counted, often outweigh it.", "The gradient at Pd1, Pd2, Pd3, Pd4 and Pd5 is what is left of large parts that cancel. In our repeats of gradients over 0.3 × 10²¹ V/m² that passed our other checks, our DFT code's and VASP's sizes differed by over a quarter at 3 of 36 sites of Pd and 12 of 55 of Pt.", "At Ti, Pd1, Pd2, Pd3, Pd4 and Pd5, a coarser mesh of k-points may change the gradient by up to a quarter, or by 0.04 × 10²¹ V/m² where it is small."]}, "run_times": {"this_property": ["Our DFT code, r²SCAN single point with electric field gradients (16 atoms, 768 k-points): 28 s on 16 vCPUs (Intel Xeon).", "Our DFT code, r²SCAN single point with electric field gradients (16 atoms, 392 k-points): 64 s on 4 vCPUs (Intel Xeon).", "Our DFT code, r²SCAN single point (16 atoms, 864 k-points): 68 s on 16 vCPUs (Intel Xeon).", "Together these used 30 vCPU-minutes."]}}